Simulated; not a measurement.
{"formula": "Sc5AuIn4", "space_group": "P4/mmm", "property": "Mössbauer parameters", "of": {"nucleus": "197Au"}, "method": {"name": "r²SCAN", "program": "dft", "known_error": "Those of linear gold(I) were 11 to 38% too small, and those of square-planar gold(III) up to 1.9 mm/s off, most of all where the measured one is near zero. These runs use the DFT code's usual PAW data, as the ground state did."}, "notes": ["The hyperfine field rests on the calculated magnetic order, leaves out its orbital and dipolar parts, which can be as large, and isn't given as a value. It has hardly been tested at this nucleus, and may be several times off.", "Spin–orbit coupling is left out, which can move the gradients at and beside Au and In. In our tests it moved some heavy elements' by next to nothing, and Bi's in Bi₂Se₃ by over half.", "The gradients are those of the magnetic state, whose order, uneven filling of the orbitals or slight distortion can give a site a gradient or an asymmetry that the structure's symmetry forbids.", "The line was fitted to shifts from −1.47 to +2.45 mm/s, so one outside that range may be further off.", "The remaining notes are on the crystal's structure and ground state.", "r²SCAN can give a metal moments that are too large, or that the real one lacks, and can choose the wrong order."], "caution": "The crystal's structure or ground state is in some doubt; see the notes after the results.", "values": {"sites": {"Au": {"isomer_shift_mm_per_s": null, "quadrupole_splitting_mm_per_s": 0.83, "Vzz_1e21_V_per_m2": 7.78, "asymmetry": 0, "Vzz_axis": "along c", "contact_hyperfine_field_T": null}}}, "structure": {"cell": {"a": 3.268, "c": 20.447}, "sites": [["Sc", "1a", 0, 0, 0], ["Sc", "2g", 0, 0, 0.208], ["Sc", "2g", 0, 0, 0.4143], ["Au", "1d", 0.5, 0.5, 0.5], ["In", "2h", 0.5, 0.5, 0.1041], ["In", "2h", 0.5, 0.5, 0.3112]], "relaxed_in": "r²SCAN", "starting_structure": "a calculated one from the Alexandria database"}, "ground_state": {"method": "r²SCAN", "program": "dft", "energy_above_hull_meV_per_atom": 23, "magnetic_order": "antiferromagnetic", "kind_of_order_is_decided_in_this_method": false}, "notes_on_the_results": {"notes": ["The parameters are for atoms at rest. Velocities are for the γ ray of 77.3 keV. The splitting has the sign of eQVzz, for the ground level's tabulated quadrupole moment Q of +547 mb (Stone, IAEA, INDC(NDS)-0833, 2021).", "At Au the isomer shift comes out as +5.97 mm/s.", "At Au the calculation gives a contact hyperfine field of zero.", "By Löwdin's projections in the DFT code, Au's d orbitals hold 9.59 electrons, and dxy + dx²−y² − (dxz + dyz)/2 − dz² is +0.01, with z along the axis of Vzz. These counts move charge from anions to cations, so they compare only between sites with like neighbours, and to about 0.03 electron. A positive imbalance makes Vzz more positive, but uneven p orbitals, which aren't counted, often outweigh it.", "The isomer shift is against a source in Pt, from the density at the nucleus by a straight line that is fitted to the measured shifts of 12 sites. It misses those by nearly a fifth of their range, so the shift isn't given as a value.", "The remaining notes are on the crystal's structure and ground state.", "The magnetic order is undecided, since the lowest states are too close to rank with confidence."]}, "run_times": {"this_property": ["r²SCAN single point with electric field gradients (20 atoms, 450 k-points, spin-polarised): 3.0 min on 16 vCPUs (Intel Xeon).", "r²SCAN single point with electric field gradients on a coarser k-mesh as a check (20 atoms, 242 k-points, spin-polarised): 8.8 min on 4 vCPUs (Intel Xeon).", "r²SCAN single point (20 atoms, 242 k-points, spin-polarised): 56 s on 16 vCPUs (AMD EPYC).", "Together these used 98 vCPU-minutes."]}}